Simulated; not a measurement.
{"formula": "Sn15Os3O14", "space_group": "Cm", "property": "Mössbauer parameters", "of": {"nucleus": "119Sn"}, "method": {"name": "r²SCAN", "program": "dft", "known_error": "In our tests its isomer shifts missed 27 measured ones by 0.12 mm/s on average, and its splittings were typically a quarter off, and too large for tin(II)."}, "notes": ["The parameters are for atoms at rest. Velocities are for the γ ray of 23.87 keV. The splitting has the sign of eQVzz, for the excited level's tabulated quadrupole moment Q of −132 mb (Stone, IAEA, INDC(NDS)-0833, 2021). A site's number counts its element's sites in the structure's order.", "The isomer shift is against CaSnO₃ or SnO₂, from the density at the nucleus by a straight line that is fitted to the measured shifts of 27 sites. How well it ranks similar crystals hasn't been tested.", "Spin–orbit coupling is left out, which can move the gradients at and beside Sn and Os. In our tests it moved some heavy elements' by next to nothing, and Bi's in Bi₂Se₃ by over half.", "Where the asymmetry is near 1, the signs and Vzz's axis say little.", "The remaining notes are on the crystal's structure and ground state.", "The gap in r²SCAN is typically 20 to 30% too narrow, by our tests."], "structure": {"cell": {"a": 12.456, "b": 7.128, "c": 13.013, "beta": 108.46}, "sites": [["Sn", "2a", 0, 0, 0], ["Sn", "2a", 0.0428, 0, 0.7043], ["Sn", "2a", 0.2351, 0, 0.2368], ["Sn", "2a", 0.4595, 0, 0.9481], ["Sn", "2a", 0.5696, 0, 0.7433], ["Sn", "2a", 0.6514, 0, 0.4674], ["Sn", "2a", 0.7065, 0, 0.2067], ["Sn", "4b", 0.225, 0.2402, 0.9637], ["Sn", "4b", 0.3026, 0.2579, 0.6997], ["Sn", "4b", 0.3915, 0.2595, 0.4726], ["Sn", "4b", 0.4657, 0.2371, 0.2146], ["Os", "2a", 0.2539, 0, 0.8194], ["Os", "2a", 0.4403, 0, 0.3577], ["Os", "2a", 0.845, 0, 0.0913], ["O", "2a", 0.1804, 0, 0.0689], ["O", "2a", 0.5144, 0, 0.1155], ["O", "2a", 0.6785, 0, 0.6517], ["O", "2a", 0.7799, 0, 0.3778], ["O", "2a", 0.8994, 0, 0.7551], ["O", "2a", 0.9783, 0, 0.5366], ["O", "4b", 0.0462, 0.2529, 0.9432], ["O", "4b", 0.1416, 0.2325, 0.2395], ["O", "4b", 0.2573, 0.2775, 0.533], ["O", "4b", 0.465, 0.214, 0.6581]], "relaxed_in": "r²SCAN", "starting_structure": "a measured one from the Crystallography Open Database"}, "values": {"sites": {"Sn1": {"isomer_shift_mm_per_s": 1.77, "quadrupole_splitting_mm_per_s": 2.36, "Vzz_1e21_V_per_m2": -25.5, "asymmetry": 0.86, "Vzz_axis": "at 63° to its shortest bond (to O)"}, "Sn2": {"isomer_shift_mm_per_s": 1.57, "quadrupole_splitting_mm_per_s": 2.39, "Vzz_1e21_V_per_m2": -28.4, "asymmetry": 0.28, "Vzz_axis": "at 52° to its shortest bond (to O)"}, "Sn3": {"isomer_shift_mm_per_s": 1.48, "quadrupole_splitting_mm_per_s": 2.23, "Vzz_1e21_V_per_m2": -26.0, "asymmetry": 0.47, "Vzz_axis": "at 63° to its shortest bond (to O)"}, "Sn4": {"isomer_shift_mm_per_s": 1.53, "quadrupole_splitting_mm_per_s": 2.09, "Vzz_1e21_V_per_m2": -24.5, "asymmetry": 0.41, "Vzz_axis": "at 45° to its shortest bond (to O)"}, "Sn5": {"isomer_shift_mm_per_s": 2.44, "quadrupole_splitting_mm_per_s": 2.04, "Vzz_1e21_V_per_m2": -24.6, "asymmetry": 0.09, "Vzz_axis": "at 59° to its shortest bond (to O)"}, "Sn6": {"isomer_shift_mm_per_s": 1.61, "quadrupole_splitting_mm_per_s": 2.6, "Vzz_1e21_V_per_m2": -30.6, "asymmetry": 0.37, "Vzz_axis": "at 50° to its shortest bond (to O)"}, "Sn7": {"isomer_shift_mm_per_s": 1.57, "quadrupole_splitting_mm_per_s": 1.86, "Vzz_1e21_V_per_m2": -22.3, "asymmetry": 0.14, "Vzz_axis": "at 52° to its shortest bond (to O)"}, "Sn8": {"isomer_shift_mm_per_s": 1.97, "quadrupole_splitting_mm_per_s": 4.21, "Vzz_1e21_V_per_m2": -49.4, "asymmetry": 0.42, "Vzz_axis": "at 87° to its shortest bond (to O)"}, "Sn9": {"isomer_shift_mm_per_s": 1.64, "quadrupole_splitting_mm_per_s": 2.39, "Vzz_1e21_V_per_m2": -28.3, "asymmetry": 0.35, "Vzz_axis": "at 49° to its shortest bond (to O)"}, "Sn10": {"isomer_shift_mm_per_s": 1.68, "quadrupole_splitting_mm_per_s": 2.6, "Vzz_1e21_V_per_m2": -30.3, "asymmetry": 0.47, "Vzz_axis": "at 50° to its shortest bond (to O)"}, "Sn11": {"isomer_shift_mm_per_s": 1.87, "quadrupole_splitting_mm_per_s": 4.21, "Vzz_1e21_V_per_m2": -49.1, "asymmetry": 0.46, "Vzz_axis": "at 88° to its shortest bond (to O)"}}, "mean_isomer_shift_mm_per_s": 1.75}, "ground_state": {"method": "r²SCAN", "program": "dft", "energy_above_hull_meV_per_atom": 0, "magnetic_order": "none"}, "notes_on_the_results": {"notes": ["By Löwdin's projections, Sn11's valence shell holds 1.40 s and 2.14 p electrons, of which the p orbital along the axis of Vzz holds 1.05 electrons, and the two across it 0.55 each on average; Sn6's valence shell holds 1.26 s and 1.71 p electrons, of which the p orbital along the axis of Vzz holds 0.76 electrons, and the two across it 0.47 each on average; Sn8's valence shell holds 1.42 s and 2.16 p electrons, of which the p orbital along the axis of Vzz holds 1.06 electrons, and the two across it 0.55 each on average. These counts move charge from anions to cations, so they compare only between sites with like neighbours, and to about 0.03 electron. In our tests such counts followed large changes of a gradient, but not always those of about 10%. In a few test crystals an s electron was worth about +3.6 mm/s of shift, and a p electron −0.4."]}, "run_times": {"this_property": ["r²SCAN single point with electric field gradients (32 atoms, 72 k-points): 38 s on 16 vCPUs (AMD EPYC).", "r²SCAN single point (32 atoms, 72 k-points): 59 s on 16 vCPUs (AMD EPYC).", "Together these used 26 vCPU-minutes."]}}